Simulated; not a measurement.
{"material": "amorphous SiO₂", "defect": "Sc in place of Si", "method": "These results are calculated by density functional theory, in the hybrid HSE06 unless a key names another functional. The film is modelled by 6 periodic cells, with no surface, which were chosen from 12 for a low energy, a wide gap and few dangling bonds. First the learned potential PET-MAD-S 1.6 quenched them from the melt at about 80 K/ps, with springs to keep hot anions from pairing. r²SCAN then aged each by keeping whichever of over 100 local disturbances lowered it, and r²SCAN+rVV10 relaxed it to zero stress. Plain r²SCAN then relaxed its atoms once more. Each site is a random Si atom of a cell. The film only relaxes about the defect, and isn't melted or annealed with it, so an impurity that was there during growth may be bonded otherwise. Our plane-wave PAW DFT code relaxed each charge at fixed volume and spin, first in r²SCAN (500 eV) from distorted starts and from the neighbouring charges' structures, and then in HSE06 (450 eV) from the best of those, at the k-point (¼, ¼, ¼), with Γ too for the band edges. Spin–orbit coupling and zero-point motion are left out. Charged cells have Kumagai and Oba's correction, and vertical levels that of Gake et al., both in our own code, with the film's dielectric constants from perturbation theory in r²SCAN, at Γ in one to three of its cells.", "known_error": "In our tests, mostly on vacancies, H and main-group guests in oxides and nitrides, a site's thermodynamic level in HSE06 moved by 0.05 eV in VASP at the same structures (root mean square), by 0.2 in a cell four times as large, and by 0.2 with 60% more starts, which moved a mean of six sites by 0.1. Most hardly moved, and a few by 1 eV or more. Those starts moved HSE06's vertical levels by 0.4 eV, and formation energies in both HSE06 and r²SCAN by 0.2, apart from two sites in Si₃N₄. Where we compared them, HSE06's gaps of such cells lay from about 1.5 eV under measured ones (SiO₂ and AlN) to about 1 over (Nb₂O₅), so whether a level near an edge is in a real film's gap isn't settled.", "check_against_measurements": "In HSE06, eleven vertical levels in amorphous oxides were 0.9 eV from measured absorption, photoemission and detrapping energies (root mean square), which misses our bar of 0.6, though an absorption also has the attraction that these leave out. The error in a change was 1.2 eV, against 2.1 for predicting none. HSE06's thermodynamic levels in two silicate glasses failed against redox potentials in melts: under 80% of pairs were in order, and changes were worse than predicting none. A melt compensates each charge and these cells don't, and the errors follow the defect's charge, by about 1 eV for each unit.", "warnings": ["Some of these results are doubtful; see the notes after them."], "definitions": "A level is the Fermi level at which two relaxed charges are equal in energy, whatever barrier lies between them. A vertical level keeps the atoms of its first charge, and has no attraction between electron and hole. Each method's edges are its own highest filled and lowest empty levels of the same cell with nothing added. They can be tail states, and they and the film's own traps can lie on the miscoordinated atoms that a fast quench leaves. U is the level at which a charge gains an electron less that at which it loses one. It is given only at sites where every carrier is on or beside the defect, and the spin on the Sc changes in both steps with no bond between anions made or broken, so its mean needn't be the difference of the mean levels. A carrier counts as spread if under about half of it lies in a sphere of 15 atoms' volume. So small a cell can't hold a shallow, hydrogen-like state. A state with no unpaired electron is spin-restricted. Each method has its own state of each charge, which is the lowest that it found, except that one with a spread carrier has to be 0.7 eV lower to count, and one with a carrier trapped elsewhere 0.5 eV. Charges that weren't tried can be lower, as the film itself can trap further carriers. A bond is any contact within 0.45 Å of the covalent radii's sum that no third atom bridges at over 80°. Formation energies have the Fermi level at the method's own valence edge, and exchange atoms with hcp Sc and Si. They leave out what the glass itself gained, where undoing the defect shows a gain. If the Sc held all the change, its formal valence would be the charge plus 4. An atom's spin or share is that in its Voronoi cell.", "charges_tried": ["0", "−1"], "site": "2 of 6", "place_angstrom": [4.49, 1.52, 2.82], "bonds_of_the_Si_that_was_there_in_r2scan": "O at 1.58, O at 1.62, O at 1.62, O at 1.62 Å", "the_host_cells_atoms_by_number_of_bonds_in_r2scan": {"O": {"2": 72}, "Si": {"4": 36}}, "structure_before_relaxing_made_from_the_r2scan_host": {"lattice_angstrom": [[11.727, 0.015, -0.007], [0.015, 11.403, 0.171], [-0.007, 0.171, 11.573]], "positions_angstrom": {"O1": [3.82, 2.45, 1.67], "O2": [4.86, 1.62, 11.24], "O3": [5.85, 9.45, 1.54], "O4": [7.17, 10.68, 3.38], "O5": [0.85, 3.22, 7.81], "O6": [8.36, 8.76, 2.03], "O7": [6.43, 3.31, 5.99], "O8": [9.11, 4.17, 11.43], "O9": [11.18, 3.27, 10.03], "O10": [3.22, 9.47, 1.35], "O11": [8.32, 3.77, 4.19], "O12": [1.16, 5.36, 11.24], "O13": [7.91, 1.78, 7.53], "O14": [8.79, 6.46, 0.84], "O15": [11.63, 5.28, 2.88], "O16": [5.78, 6.83, 11.23], "O17": [3.09, 5.37, 9.44], "O18": [7.32, 2.04, 10.7], "O19": [3.64, 5.29, 0.4], "O20": [8.17, 5.28, 6.36], "O21": [9.35, 11.15, 6.89], "O22": [2.46, 0.52, 0.26], "O23": [4.16, 6.84, 4.23], "O24": [1.59, 3.27, 2.78], "O25": [9.71, 1.6, 11.51], "O26": [4.35, 0.02, 2.32], "O27": [10.11, 4.2, 7.78], "O28": [1.82, 3.36, 5.32], "O29": [9.74, 2.1, 5.67], "O30": [3.39, 2.97, 7.4], "O31": [10.5, 1.63, 8.13], "O32": [2.71, 7.66, 7.98], "O33": [7.91, 6.12, 9.99], "O34": [2.26, 5.29, 6.94], "O35": [10.15, 9.5, 11.03], "O36": [11.37, 3.28, 1.02], "O37": [10.45, 6.17, 10.46], "O38": [9.48, 6.71, 3.33], "O39": [6.07, 1.78, 3.05], "O40": [0.41, 8.67, 6.94], "O41": [2.91, 10.07, 10.35], "O42": [8.49, 11.21, 10.05], "O43": [2.39, 10.21, 7.74], "O44": [5.48, 5.63, 2.1], "O45": [10.49, 5.0, 5.21], "O46": [3.56, 0.79, 8.89], "O47": [9.61, 8.83, 5.98], "O48": [8.69, 1.38, 3.32], "O49": [3.83, 4.37, 3.79], "O50": [10.86, 8.05, 1.54], "O51": [5.88, 4.16, 11.47], "O52": [2.65, 8.63, 5.55], "O53": [0.72, 6.24, 8.84], "O54": [0.58, 7.9, 10.9], "O55": [0.8, 9.96, 0.5], "O56": [4.88, 9.89, 8.46], "O57": [7.2, 9.56, 7.13], "O58": [11.51, 7.32, 4.8], "O59": [6.25, 5.4, 4.52], "O60": [7.83, 11.16, 0.94], "O61": [7.63, 8.71, 10.56], "O62": [7.03, 0.81, 5.27], "O63": [10.34, 6.71, 7.13], "O64": [10.8, 2.86, 3.47], "O65": [5.33, 1.24, 7.14], "O66": [3.54, 1.84, 4.09], "O67": [5.32, 2.93, 9.14], "O68": [4.46, 9.29, 3.81], "O69": [5.12, 8.33, 6.26], "O70": [9.31, 9.15, 8.58], "O71": [6.15, 7.63, 8.66], "O72": [2.7, 3.19, 10.94], "Si73": [8.33, 0.85, 11.11], "Si74": [0.28, 6.41, 10.38], "Si75": [0.06, 3.68, 2.53], "Si76": [5.88, 2.74, 10.65], "Si77": [4.47, 9.85, 2.3], "Si78": [10.8, 6.07, 4.03], "Si79": [5.82, 8.86, 7.63], "Si80": [11.47, 8.79, 0.22], "Si81": [9.37, 1.3, 7.03], "Si82": [6.67, 1.8, 6.49], "Si83": [3.46, 10.57, 8.91], "Si84": [10.33, 3.1, 11.4], "Si85": [8.88, 9.63, 10.06], "Si86": [6.84, 7.34, 10.1], "Si87": [11.11, 3.1, 8.43], "Si88": [3.4, 1.83, 0.23], "Si89": [8.82, 9.66, 7.13], "Si90": [2.02, 8.8, 7.04], "Si91": [7.33, 9.98, 1.93], "Si92": [4.92, 5.55, 3.63], "Si93": [2.36, 10.31, 0.25], "Si94": [4.12, 8.26, 4.99], "Si95": [10.93, 7.91, 6.2], "Si96": [7.23, 0.81, 3.68], "Si97": [7.3, 4.45, 5.26], "Si98": [9.41, 2.56, 4.17], "Si99": [9.04, 5.75, 11.09], "Si100": [2.69, 3.24, 3.97], "Si101": [2.24, 6.15, 8.3], "Si102": [2.64, 4.81, 10.9], "Si103": [4.38, 2.0, 8.19], "Si104": [9.36, 7.51, 1.93], "Si105": [5.25, 5.38, 0.51], "Si106": [9.77, 5.28, 6.65], "Si107": [2.07, 3.68, 6.87], "Sc108": [4.49, 1.52, 2.82]}}, "gap_in_hse06_ev": 7.51, "gap_in_r2scan_ev": 6.36, "levels": [{"charges": "0/−1", "above_valence_edge_in_hse06_ev": 2.33, "below_conduction_edge_in_hse06_ev": 5.18, "above_valence_edge_in_r2scan_ev": 1.51, "notes_on_hse06": ["Here the spin changes on the atoms beside the Sc, and hardly on the Sc itself."]}], "vertical_levels": [{"from_charge": "0", "to_charge": "−1", "above_valence_edge_in_hse06_ev": 4.77, "below_conduction_edge_in_hse06_ev": 2.74}, {"from_charge": "−1", "to_charge": "0", "above_valence_edge_in_hse06_ev": 0.86, "below_conduction_edge_in_hse06_ev": 6.65}], "states_in_hse06": [{"charge": "0", "unpaired_electrons": 1, "carriers": "on or beside the defect", "lowest_of_the_charges_tried_at_fermi_levels": "below 2.33 eV", "formation_energy_in_r2scan_ev": 2.34, "bonds_of_the_added_Sc": "O at 1.86, O at 1.89, O at 2.14, O at 2.20, O at 2.28, O at 2.46 Å", "atoms_with_most_spin": [{"atom": "O66", "spin": 0.85, "from_the_added_atom_angstrom": 2.2, "bonds": "Si at 1.70, Sc at 2.20 Å"}], "other_minima": [{"uncorrected_energy_over_this_in_hse06_ev": 0.15, "unpaired_electrons": 1}, {"uncorrected_energy_over_this_in_hse06_ev": 0.28, "unpaired_electrons": 1}, {"uncorrected_energy_over_this_in_hse06_ev": 0.45, "unpaired_electrons": 1}], "unpaired_electrons_tried_in_either_method": [1], "starts": {"HSE06": 4, "r²SCAN": 10}, "largest_force_ev_per_angstrom": 0.042, "relaxed_positions_of_atoms_that_moved_over_0.15_angstrom": {"O1": [2.85, 2.26, 2.11], "O2": [4.69, 2.12, 12.09], "O4": [7.33, 10.55, 3.51], "O5": [0.97, 3.14, 7.72], "O6": [8.32, 8.77, 1.85], "O11": [8.44, 3.45, 4.4], "O12": [1.11, 5.57, 11.33], "O13": [8.13, 1.96, 7.4], "O15": [11.16, 5.43, 2.67], "O16": [5.7, 6.97, 11.22], "O18": [7.09, 2.01, 10.97], "O23": [4.17, 6.47, 4.47], "O24": [1.46, 4.01, 2.89], "O26": [4.42, -0.08, 2.67], "O27": [10.27, 4.17, 7.72], "O28": [2.09, 3.49, 5.24], "O29": [10.23, 2.06, 5.79], "O30": [3.53, 2.88, 7.4], "O31": [10.62, 1.6, 8.25], "O34": [2.4, 5.23, 7.04], "O35": [10.1, 9.68, 11.07], "O38": [9.3, 6.93, 3.39], "O39": [6.7, 1.74, 2.94], "O42": [8.32, 11.29, 10.11], "O44": [5.47, 5.82, 2.13], "O48": [9.09, 1.02, 3.72], "O49": [4.13, 3.99, 3.52], "O51": [5.93, 4.35, 11.58], "O52": [2.68, 8.46, 5.56], "O54": [0.44, 8.03, 10.75], "O59": [6.43, 5.18, 4.37], "O60": [7.91, 11.23, 1.08], "O65": [5.6, 1.27, 7.52], "O66": [3.15, 1.69, 4.23], "O67": [5.0, 2.81, 9.58], "O68": [4.44, 8.86, 3.66], "O72": [2.49, 3.3, 11.16], "Si75": [-0.08, 3.88, 2.47], "Si76": [5.73, 2.84, 11.02], "Si78": [10.61, 6.18, 3.99], "Si81": [9.58, 1.32, 7.06], "Si87": [11.25, 3.09, 8.41], "Si88": [3.02, 1.95, 0.54], "Si92": [5.02, 5.38, 3.62], "Si94": [4.13, 8.02, 4.98], "Si96": [7.51, 0.68, 3.8], "Si97": [7.37, 4.28, 5.29], "Si98": [9.67, 2.39, 4.32], "Si100": [2.62, 3.22, 3.69], "Si102": [2.55, 4.92, 11.04], "Si103": [4.4, 1.94, 8.35], "Si105": [5.22, 5.55, 0.55], "Si107": [2.23, 3.64, 6.82], "Sc108": [4.81, 1.74, 2.79]}}, {"charge": "−1", "unpaired_electrons": 0, "lowest_of_the_charges_tried_at_fermi_levels": "above 2.33 eV", "formation_energy_in_r2scan_ev": 3.85, "correction_included_in_hse06_ev": 0.35, "bonds_of_the_added_Sc": "O at 1.88, O at 1.93, O at 1.96, O at 1.96, O at 2.67 Å", "unpaired_electrons_tried_in_either_method": [0], "starts": {"HSE06": 2, "r²SCAN": 10}, "largest_force_ev_per_angstrom": 0.005, "relaxed_positions_of_atoms_that_moved_over_0.15_angstrom": {"O1": [3.56, 2.56, 1.58], "O11": [8.46, 3.61, 4.25], "O15": [11.44, 5.36, 2.78], "O17": [3.13, 5.5, 9.52], "O23": [4.21, 6.65, 4.34], "O24": [1.59, 3.6, 2.8], "O28": [1.71, 3.69, 5.35], "O29": [9.96, 2.07, 5.78], "O34": [2.38, 5.36, 7.05], "O39": [6.53, 1.83, 3.02], "O48": [9.02, 1.14, 3.5], "O49": [3.98, 4.15, 3.82], "O59": [6.38, 5.28, 4.43], "O62": [7.16, 0.73, 5.31], "O64": [10.95, 2.86, 3.54], "O66": [3.1, 1.8, 4.26], "O68": [4.39, 9.08, 3.68], "O72": [2.66, 3.2, 10.78], "Si96": [7.46, 0.75, 3.7], "Si98": [9.6, 2.44, 4.25], "Sc108": [4.57, 1.69, 2.97]}}], "notes_on_the_results": {"warnings": ["HSE06 often shares a hole between two O in silica, as at five of our six sites of Al there, where spin resonance finds it on one."]}}